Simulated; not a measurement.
{"formula": "VW2Mo2", "space_group": "R-3m", "property": "relaxed structure and formation energy", "method": {"name": "r²SCAN", "program": "dft", "known_error": "On alloys and other crystals with few anions or none in our tests, it missed measured formation enthalpies by 0.05 eV per atom and volumes by 1.5% on average. Its competing phases and elements may have used one too. Put on one zero, their energies agreed within 0.13 meV per atom in nine of ten, but about one magnetic run in fifty ended in another state."}, "notes": ["A learned potential took the relaxation's first steps, and DFT finished it. No distortion of lower symmetry was looked for, except any that an order of spins or orbitals brings, so the crystal may be unstable against one.", "The values with spin–orbit coupling rest on a further run, with no atom moved. All the others leave it out.", "The hull is built from a list of measured and predicted phases of these elements, in the same method. Most of those were relaxed by a learned potential and then loosely by DFT, which in a few left the potential's cell as it was.", "In our tests the cohesive energies of 22 transition metals missed by 0.4 eV per atom on average, and a compound carries its elements' errors in proportion.", "The states at the Fermi level are averaged over about 0.1 eV.", "The formation energy is relative to bcc V, bcc W and bcc Mo."], "caution": "Some of these results are doubtful; see the notes after them.", "structure": {"cell": {"a": 4.418, "c": 13.554}, "sites": [["V", "3a", 0, 0, 0], ["W", "6c", 0, 0, 0.2013], ["Mo", "6c", 0, 0, 0.3998]], "relaxed_in": "r²SCAN", "before_relaxation": {"source": "a guess, made by putting other elements into another crystal's structure, and relaxing or resizing it with learned potentials", "space_group": "R-3m", "cell": {"a": 4.423, "c": 13.57}, "sites": [["V", "3a", 0, 0, 0], ["W", "6c", 0, 0, 0.2007], ["Mo", "6c", 0, 0, 0.3995]]}}, "values": {"formation_energy_eV_per_atom": -0.093, "energy_above_hull_meV_per_atom": 0, "cohesive_energy_eV_per_atom": 6.47, "band_gap_eV": 0.0, "states_at_fermi_level_per_eV_per_atom": 0.44, "unenhanced_sommerfeld_coefficient_mJ_per_K2_per_mol_of_atoms": 1.04, "density_g_per_cm3": 13.27, "volume_Å3_per_atom": 15.28, "magnetic_order": "none", "formation_energy_with_spin_orbit_eV_per_atom": -0.084, "band_gap_with_spin_orbit_eV": 0.0, "states_at_fermi_level_with_spin_orbit_per_eV_per_atom": 0.44, "dimensions_of_bonding": 3, "is_polar": false, "nearest_neighbours_Å": {"W–Mo": 2.69, "V–Mo": 2.71}, "neighbours": {"V": "6 Mo at 2.71 Å and 8 W (2 at 2.73 and 6 at 3.12 Å)", "W": "7 Mo (1 at 2.69, 3 at 2.70 and 3 at 3.14 Å), 3 W at 2.72 Å and 4 V (1 at 2.73 and 3 at 3.12 Å)", "Mo": "7 W (1 at 2.69, 3 at 2.70 and 3 at 3.14 Å), 3 V at 2.71 Å and 4 Mo (1 at 2.72 and 3 at 3.12 Å)"}, "lowest_mixture_of_other_formulas": [{"formula": "V2W3Mo4", "space_group": "P-3m1", "share_of_atoms": 0.807, "formation_energy_eV_per_atom": -0.103, "structure_is_by_analogy": true}, {"formula": "VW7", "space_group": "P4/mmm", "share_of_atoms": 0.11, "formation_energy_eV_per_atom": -0.056, "structure_is_from": "OQMD"}, {"formula": "VW5Mo6", "space_group": "Immm", "share_of_atoms": 0.083, "formation_energy_eV_per_atom": -0.048, "structure_is_from": "Alexandria"}], "energy_above_that_mixture_meV_per_atom": 0}, "notes_on_the_results": {"notes": ["Learned potentials relaxed some other structures of this formula and put them higher, and DFT didn't calculate them, so one may still be lower. The nearest is in space group C2/m, and is estimated to lie about 20 meV per atom higher.", "The relaxed crystal is itself among the listed phases, one built by analogy with a form of TiW₂Mo₂.", "No lower state came from starting with parallel or opposed spins."]}, "run_times": {"relaxation_and_ground_state": ["The learned potential PET-OMat, first guess at the structure, which DFT may not use (5 atoms): 14 s on 4 vCPUs (AMD EPYC).", "r²SCAN single point, 8 runs: from 5 s (5 atoms, 448 k-points, light settings) to 12 s (10 atoms, 256 k-points, spin-polarised, light settings) on 4 vCPUs (AMD EPYC), summing to 57 s.", "r²SCAN single point, 2 runs (10 atoms, spin-polarised, light settings): 9 s (224 k-points) and 14 s (256 k-points) on 16 vCPUs (AMD EPYC).", "r²SCAN relaxation (5 atoms, 675 k-points, 4 steps): 11 s on 4 vCPUs (AMD EPYC).", "r²SCAN single point with band energies (5 atoms, 675 k-points, bands at 292 k-points): 17 s on 4 vCPUs (AMD EPYC).", "r²SCAN single point with density of states (5 atoms, 245 k-points, 1,960-point k-mesh for the density of states): 11 s on 4 vCPUs (AMD EPYC).", "r²SCAN+SOC single point with density of states (5 atoms, 245 k-points, 1,960-point k-mesh for the density of states): 12 s on 16 vCPUs (AMD EPYC).", "Together these used 17 vCPU-minutes."]}}